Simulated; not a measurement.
{"formula": "IrCuAu", "space_group": "P4/nmm", "property": "orbital make-up of the electronic states", "method": {"name": "r²SCAN, with Löwdin's projections of the states", "program": "our DFT code", "known_error": "In our tests on 61 crystals, our DFT code and VASP agreed within 0.05 eV on a centre and 1 point on a share nine times in ten, but another choice of orbitals often changes a share by 10 to 60% of itself, and typically moves a centre by 0.1 eV, or by 0.3 for an early metal's d and 0.7 for a metal's p."}, "notes": ["Our DFT code projects the states on free atoms' orbitals, made orthogonal by Löwdin's method, and our own script averages over energy, so counts and shares are approximate.", "A shell's centre is the mean energy of the middle 80% of its filled states, over all its element's atoms, and its marks are the means around their 10% and 90% points. Its count includes its share of the bonds, so a formally empty shell has one too.", "Energies are from the Fermi level, and states are counted down to −12 eV. A shell may have gaps between its marks, so its centre is a mean and needn't be a level. Weight in a distant band can pull a mark far out, and the centre too.", "Densities of states are of both spins, and are converged to about 5%, except beside narrow peaks and in dips. Those at the Fermi level are averaged over about 0.1 eV, so beside a steep edge they take in its tail.", "The rest of the states lies in shells that aren't named, such as most elements' outer s, or in no orbital, as between the atoms. Most metals' empty p shells aren't projected on, so their neighbours' counts and shares take in part of that weight.", "These states are calculated without spin–orbit coupling, which would split Au 5d and Ir 5d."], "structure": {"origin_choice": 2, "cell": {"a": 2.753, "c": 11.478}, "sites": [["Ir", "2c", 0.25, 0.25, 0.0775], ["Cu", "2c", 0.25, 0.25, 0.7651], ["Au", "2c", 0.25, 0.25, 0.3999]], "relaxed_in": "r²SCAN", "starting_structure": "a calculated one from the Alexandria database"}, "values": {"filled_shells": {"Ir 5d": {"electrons_per_atom": 7.9, "centre_eV": -3.69, "lower_mark_eV": -6.6, "upper_mark_eV": -0.8}, "Cu 3d": {"electrons_per_atom": 9.7, "centre_eV": -2.64, "lower_mark_eV": -4.4, "upper_mark_eV": -1.4}, "Au 5d": {"electrons_per_atom": 9.8, "centre_eV": -4.56, "lower_mark_eV": -6.5, "upper_mark_eV": -2.3}}, "states_at_the_fermi_level_per_eV_per_atom": 0.37, "mean_states_per_eV_per_atom_in_ranges_from_the_fermi_level": {"−1.5 to 0 eV": 0.77, "−0.3 to 0 eV": 0.43, "0 to 0.3 eV": 0.48, "0 to 1.5 eV": 0.48}, "shares_at_the_fermi_level_percent": {"Ir 5d": 56, "Cu 3d": 13, "Au 5d": 6, "the rest": 25}, "states_at_the_fermi_level_per_eV_per_atom_of_its_element": {"Ir 5d": 0.61, "Cu 3d": 0.15, "Au 5d": 0.071}}, "ground_state": {"method": "r²SCAN", "program": "our DFT code", "energy_above_hull_meV_per_atom": 63, "magnetic_order": "none"}, "notes_on_the_results": {"notes": ["Within 1.5 eV of the Fermi level the density of states, per eV and atom and averaged over about 0.1 eV, is highest (1.15) at −1.40 eV. Within 1.5 eV of the Fermi level it is lowest (0.26) at the upper end of that range."]}, "run_times": {"this_property": ["Our DFT code, r²SCAN single point with density of states (6 atoms, 507 k-points, 3,456-point k-mesh for the density of states): 30 s on 4 vCPUs (AMD EPYC)."]}}